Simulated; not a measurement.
{"step": "CH2NH2* → CH2* + NH2*", "face": "CoSi₂(110)", "about": "Part of a network of reactions for the thermal atomic layer deposition of CoSi2 on itself. The slab was cut from the crystal at rev-vdW-DF2's lattice (a = 5.349 Å), and is 7.6 Å thick, with its lowest 60% of atoms held and Co and Si outermost. In rev-vdW-DF2 its surface energy is 16% above that of the lowest face that was tried, (111), at chemical potentials midway between those of the film's equilibria with its two neighbouring solids. In rev-vdW-DF2's tests of this slab with Cl, CO and an adatom, a finer k-mesh than the energies' moved an energy of adsorption by up to 0.03 eV (1.8%), a wider cell (where the site was the same) by 0.02 eV (1.3%), and more held layers by 0.03 eV (1.8%), where the percentages are of those energies' mean size.", "method": "Plane-wave PAW DFT in our DFT code. rev-vdW-DF2 made the structures and vibrations, from starts that learned potentials proposed, and r²SCAN+rVV10, optB88-vdW and RPBE are single points on those structures. optB88-vdW is close kin to rev-vdW-DF2, so their agreement shows little, and RPBE has no dispersion, so it binds large fragments too weakly. A star marks what is adsorbed. Each fragment is alone in its cell on a clean face, where a film that grows is crowded and rough. Energies are electronic, with no zero-point energy unless they say so. The slab is Co30Si60, with its lowest 54 atoms held, in a cell of 1.21 nm² by 22.5 Å, with a dipole correction. Its k-mesh is 2×2 shifted for structures and 3×3 shifted for energies, which are extrapolated from a Gaussian smearing of 0.2 eV. Each energy had a search for lower electronic states. rev-vdW-DF2's also tested for a magnet, and the other methods have spin only where it found one. Wavenumbers are with the slab held still, so by the reduced mass the stretch of a bond to one of its atoms is too low, by up to about half where that atom is much the lighter. Reactants and products are each at their lowest found, and apart, from runs that aren't among those timed here. Atoms count as bonded within 1.22 times the sum of their covalent radii plus 0.1 Å, and hollows of different stacking aren't told apart.", "search": "The learned potential PET-MAD began 18 scans and 40 guesses with the bonds half made, and refined the lowest, which it also tried at 24 other places. Another learned potential climbed from 32 copies of the lowest tops. DFT tried 2 of the lowest paths, and a lower one may exist. Moves between sites and conformers are taken to be faster than the step. One calculator jumped between all these structures, which is the likely cause of any warning on its trajectory's energy.", "known_errors": ["Against 15 barriers of small molecules on Ru, Rh, Ir and NiAl, derived from measurements (three are those of functionals that match molecular beams, one of them RPBE), the mean absolute error was 0.41 eV (46% of the mean size) in rev-vdW-DF2, 0.50 (55%) in r²SCAN+rVV10, 0.35 (39%) in optB88-vdW and 0.16 (18%) in RPBE. On average rev-vdW-DF2 put the 7 from the gas 0.56 eV (77%) too low, the 5 splittings on the surface 0.29 eV (31%) too low and the 3 recombinations 0.28 eV (22%) too high. In rev-vdW-DF2, 29 differences between them of over 0.2 eV (0.87 on average) were 58% off, and 86% had the right sign. So rev-vdW-DF2 missed our pass mark (0.2 eV and 25%, with differences under 50% off and 85% right in sign). RPBE met it. Trends between faces are barely tested. No measured case had a halogen, a precursor or a large ligand, or was on Mo or a silicide.", "A random 162 steps were searched again on PET-MAD alone, about three times as hard and from another seed. In rev-vdW-DF2 its top was over 0.1 eV lower (about 14% of a typical barrier) in 24, and that much higher in 11. Only 10 of the lower ones were converged saddles that lead to the products, and those were at most 0.5 eV lower.", "As a test of the program alone, VASP made r²SCAN+rVV10 single points on the same structures for 1099 steps of smaller fragments without spin. Its barriers differed from our DFT code's by a mean 0.004 eV (0.6% of their mean size), and by at most 0.03."], "outcome": "The top is a saddle that was converged on DFT's forces, with a negative curvature along its mode. DFT relaxations from its two sides gave the structures before and after it. Those could stop at 0.05 eV/Å, so either may be a shelf and no true minimum.", "top_above_the_reactants_eV": {"rev-vdW-DF2": 1.02, "r²SCAN+rVV10": 1.06, "optB88-vdW": 1.0, "RPBE": 1.05, "range": "0.06 eV, 6% of their mean size (0.06 eV without RPBE)"}, "reaction_energy_eV": {"rev-vdW-DF2": -0.84, "r²SCAN+rVV10": -0.98, "optB88-vdW": -0.85, "RPBE": -0.83, "range": "0.15 eV, 17% of their mean size (0.14 eV without RPBE)", "signs": "agree"}, "rates": {"about": "By transition-state theory, at kT/h over the highest in free energy of the top and the two sides, with no tunnelling, diffusion or count of equivalent paths. Where two fragments meet, a constant is per site, and is to be multiplied by both coverages. The adsorbate's atoms vibrate harmonically on a rigid slab, with imaginary modes and those under 50 cm⁻¹ raised to that, which understates the entropy of what is loosely bound.", "°C": [200, 300, 400], "forward": {"rev-vdW-DF2_zero_point_change_to_the_top_eV": -0.13, "rev-vdW-DF2_prefactor_over_the_top_at_300_°C_per_s": "1.5e+13", "log10_rate_constant_per_s": {"rev-vdW-DF2": [3.6, 5.3, 6.6], "r²SCAN+rVV10": [3.2, 5.0, 6.3], "optB88-vdW": [3.8, 5.5, 6.7], "RPBE": [3.2, 5.1, 6.4], "range": [0.6, 0.5, 0.4], "range_without_RPBE": [0.6, 0.5, 0.4]}}, "backward": {"rev-vdW-DF2_zero_point_change_to_the_top_eV": -0.03, "rev-vdW-DF2_prefactor_over_the_top_at_300_°C_per_s": "1.1e+13", "log10_rate_constant_per_s": {"rev-vdW-DF2": [-6.5, -3.1, -0.6], "r²SCAN+rVV10": [-8.4, -4.6, -2.0], "optB88-vdW": [-6.4, -3.0, -0.6], "RPBE": [-6.8, -3.3, -0.8], "range": [2.0, 1.6, 1.4], "range_without_RPBE": [2.0, 1.6, 1.4]}}}, "in_rev-vdW-DF2": {"apart": {"CH2NH2*": "C to 1 Si; N to 1 Si", "CH2*": "C to 2 Si", "NH2*": "N to 2 Si"}, "along_the_path": {"before": {"eV_against_the_top_on_the_structures_mesh": -1.02, "parting_C1–N4_Å": 1.49, "bonded": "C to 1 Si; N to 1 Si"}, "top": {"eV_against_the_top_on_the_structures_mesh": 0.0, "parting_C1–N4_Å": 2.12, "bonded": "C to 1 Si; N to 1 Si"}, "after": {"eV_against_the_top_on_the_structures_mesh": -1.5, "parting_C1–N4_Å": 3.56, "bonded": "C to 1 Co and 1 Si; N to 1 Co and 1 Si"}}, "at_the_top": {"bonds_to_the_slab_Å": {"C1–Si(s)": [1.84], "N4–Si(s)": [1.82]}, "own_bonds_Å": {"C1–H2": 1.1, "C1–H3": 1.09, "N4–H5": 1.03, "N4–H6": 1.03}, "bader_charge_e": -1.11, "bader_charges_e": {"C1": -0.71, "H2": 0.06, "H3": 0.06, "N4": -1.28, "H5": 0.38, "H6": 0.38}, "work_function_eV": {"clean": 5.09, "with_it": 4.54}, "largest_move_of_a_slab_atom_Å": 0.18, "wavenumbers_cm-1": "477i 133 184 199 484 507 605 667 702 785 796 923 1332 1493 3000 3099 3307 3418", "structure_Å": "C1 0.00 0.00 1.50; H2 0.55 -0.02 2.44; H3 -0.89 0.63 1.51; N4 -1.28 -1.69 1.61; H5 -1.93 -1.66 2.40; H6 -0.58 -2.44 1.74; Si(s) 0.78 -0.51 -0.09; Si(s) -2.01 -1.57 -0.06"}}, "run_times": ["a search for a fragment's poses with the learned potential PET-MAD (96 atoms): 198 s on 16 vCPUs (AMD EPYC).", "a search for a step's saddles with the learned potential PET-MAD (96 atoms): 611 s on 16 vCPUs (AMD EPYC).", "rev-vdW-DF2 search for a saddle and its ends in our DFT code, with the learned potential PET-MAD choosing the steps (96 atoms): 964 s on 16 vCPUs (AMD EPYC).", "rev-vdW-DF2 relaxation of a slab in our DFT code (90 atoms): 25 s on 16 vCPUs (AMD EPYC).", "rev-vdW-DF2 single point on a slab in our DFT code, with a search for lower electronic states, 3 runs (90 to 96 atoms): 28 to 221 s each on 16 vCPUs (AMD EPYC).", "r²SCAN+rVV10 single point on a slab in our DFT code, with a search for lower electronic states, 2 runs (90 to 96 atoms): 163 to 234 s each on 16 vCPUs (AMD EPYC, Intel Xeon).", "optB88-vdW single point on a slab in our DFT code, with a search for lower electronic states, 2 runs (90 to 96 atoms): 46 to 62 s each on 16 vCPUs (AMD EPYC, Intel Xeon).", "RPBE single point on a slab in our DFT code, with a search for lower electronic states, 2 runs (90 to 96 atoms): 45 to 50 s each on 16 vCPUs (Intel Xeon).", "searches for saddles and their ends with a learned potential, and not DFT (96 atoms): 19 s on one shared H100.", "rev-vdW-DF2 force constants of an adsorbate by finite differences in our DFT code (96 atoms): 621 s on 16 vCPUs (AMD EPYC)."]}